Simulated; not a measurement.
{"kind": "a ferroelectric domain wall's energy and its barrier to moving", "material": "SiC", "phase": "wurtzite (P6₃mc), whose non-polar parent has flat hexagonal layers. That phase is assumed, and needn't be the stable one, nor switch in practice", "condition": "a bulk crystal strained across its polar axis, by −2% in both directions, with c relaxed, as in a film", "wall": "180° wall on (31-40), an IDB* with a kink every 3½ cells, whose step moves those kinks", "method": "Plane-wave PAW DFT at 0 K, with no applied field and no zero-point energy, in our DFT code, whose builds are named with the runs below. The main method is r²SCAN+rVV10, on whose forces the structures were relaxed. The periodic cell has 140 sites and two walls, and is 25 Å long. Its first two vectors are the single domain's, and its third was free, under that domain's own stress, so that the energies are enthalpies. The two domains were joined at a plane and relaxed, from 3 starts. The learned potential PET-MAD then relaxed 15 shaken or shifted copies of one wall, and found no other low form that passed our tests. The step is a climbing elastic band of 7 images, on which one wall moves by 0.72 Å to its next like place, everywhere at once. PET-MAD relaxed 4 starting paths, and DFT 2 of them, with steps that the potential proposed. All that was done again in r²SCAN and PBEsol, each from its own relaxed crystal. The values in LDA and HSE06 are single points on the main method's structures, stretched to each one's own lattice, which tend to agree better than separate relaxations would. Our DFT code's energies are on a 4×2×1 k-mesh through Γ, where the relaxations had it shifted, at a cutoff of 390 eV. Its search for lower electronic states was on for each of those points, which were closed shells, without spin. A real wall moves far more easily, by small nuclei and with the help of heat.", "numerical_checks": "In a few early wurtzites and PbTiO₃, VASP's wall energies and barriers on the same structures lay within 3% of these. In 19 walls a search three times as wide changed no energy by over 0.1%, and lowered no barrier by over 3.4 mJ/m² (7%). In short cells of 17 wurtzites and PbTiO₃ the RPA's wall energies lay 3 to 14% over r²SCAN's, and its barriers within 9%. In AgI, CuI and CuBr its energies were 25 to 290% higher, and its barriers up to 41%. In nine fluorites its energies lay within 3%, but for the Pbca wall's, which were about 10 mJ/m² (35 to 71%) lower, and its barriers were up to 54% higher. In longer cells GaN's values moved by under 1%, and the energy and barrier of PbTiO₃'s 90° wall by 1.5 and 11%.", "series": ["The 180° wall on (31-40), an IDB* with a kink every 3½ cells, whose step moves those kinks, in bulk SiC that is strained across its polar axis, changing the biaxial strain"], "lab_check": "No measured barrier or binding energy was found, nor any directly measured wall energy, so those are unchecked. The main method met five of six marks on walls' structure and gap, which were set beforehand. At GaN's (10-10) wall one domain's Ga layers lie 7.5 pm along c from the other's N layers, against a measured 8 ± 1 (7% less), and the wall expands by 4.7 pm, against 0 ± 4, which is the miss (1.7% of the planes' spacing; Labat et al., doi:10.1021/acsnano.5b03857). That plane is lower than (11-20), as is seen. The gap there is unchanged within 0.4%, where luminescence suggests a fall of 0.55% (arXiv:1607.04036). That met its mark only barely, so small changes of a gap shouldn't be trusted. In GaN with 31% Sc, the steps between facing columns are 2% larger for the metals, and 15% smaller for N, than those imaged in a film that its authors modelled at that share (arXiv:2312.08645).", "wall_energy_mJ_per_m2": {"r²SCAN+rVV10": 583.3, "r²SCAN": 563.4, "PBEsol": 582.7, "LDA": 604.2, "HSE06": 589.7}, "barrier_to_one_step_mJ_per_m2": {"r²SCAN+rVV10": 312.3, "r²SCAN": 312.1, "PBEsol": 292.8, "LDA": 301.9, "HSE06": 317.9}, "agreement": "The methods agree on the sign of the wall's energy, and span 7% of the largest value. The methods agree on the sign of the barrier, and span 8% of the largest value.", "frame": "The wall lies in the xy plane, with the domain A above it and B below, and a step moves it upwards, so that B grows. From the non-polar parent, A's cations are shifted against its anions towards +x, and B's towards −x, and at a 90° wall both towards +z as well. A row is a line of atoms along x.", "in_r²SCAN+rVV10": {"single_domain": {"lattice_Å": {"a": 3.011, "c": 5.062}, "tensile_stress_GPa": {"a": -13.8, "c": 0.0}, "change_of_polarisation_as_the_wall_passes_by_Berry_phases_µC_per_cm2": 400.5}, "expansion_across_the_wall_pm": 3, "offset_of_A's_cation_lattice_from_B's_along_x_and_y_pm": [76, 0], "rows_across_the_wall": {"columns": "element, height above the wall (Å), shift along x (Å) from the middle of its three anions in the basal plane and the two along c", "rows": ["Si -5.9 -0.642", "Si -5.7 -0.642", "Si -5.2 -0.642", "Si -4.9 -0.641", "Si -4.5 -0.645", "Si -4.2 -0.640", "Si -3.7 -0.647", "Si -3.5 -0.643", "Si -3.0 -0.645", "Si -2.8 -0.648", "Si -2.3 -0.651", "Si -2.0 -0.651", "Si -1.6 -0.539", "Si -1.3 -0.653", "Si -0.8 -0.541", "Si -0.6 -0.542", "Si -0.1 -0.544", "Si 0.1 0.544", "Si 0.6 0.542", "Si 0.8 0.541", "Si 1.3 0.653", "Si 1.6 0.539", "Si 2.0 0.651", "Si 2.3 0.651", "Si 2.8 0.648", "Si 3.0 0.645", "Si 3.5 0.643", "Si 3.7 0.647", "Si 4.2 0.640", "Si 4.5 0.645", "Si 4.9 0.641", "Si 5.2 0.642", "Si 5.7 0.642", "Si 5.9 0.642", "Si 6.4 0.643"]}, "bonds_and_charges": {"about": "An ion's neighbours are the counter-ions within 1.27 times the mean of its three shortest bonds.", "in_a_domain": {"Si": {"ions_by_number_of_neighbours": {"4": 2}, "shortest_mean_longest_bond_Å": [1.853, 1.862, 1.889], "least_and_most_Bader_charge": [2.93, 2.93]}, "C": {"least_and_most_Bader_charge": [-2.93, -2.93]}}, "within_2.9_Å_of_the_wall": {"Si": {"ions_by_number_of_neighbours": {"4": 16}, "shortest_mean_longest_bond_Å": [1.819, 1.851, 1.892], "least_and_most_Bader_charge": [2.94, 2.96]}, "C": {"least_and_most_Bader_charge": [-2.96, -2.94]}}, "the_same_at_the_top_of_the_step": {"Si": {"ions_by_number_of_neighbours": {"3": 1, "4": 15}, "shortest_mean_longest_bond_Å": [1.794, 1.848, 1.927], "least_and_most_Bader_charge": [2.81, 2.97]}, "C": {"least_and_most_Bader_charge": [-2.98, -2.82]}}}, "step": {"wall's_area_in_the_cell_Å2": 55.0, "images'_energies_meV": [0, 391, 932, 1075, 744, 1074, 925, 377, 0], "share_of_the_step's_dipole_by_formal_charges": [0.0, 0.11, 0.22, 0.31, 0.5, 0.69, 0.78, 0.9, 1.0], "furthest_move": "Si, by 0.76 Å", "order": "The cell's 2 moving rows go one after another.", "field_that_would_tilt_every_image_below_the_start_to_first_order_MV_per_cm": 43.0}}, "in_r²SCAN": {"lattice_Å": {"a": 3.014, "c": 5.066}, "tensile_stress_GPa": {"a": -13.7, "c": 0.0}, "change_of_polarisation_as_the_wall_passes_by_Berry_phases_µC_per_cm2": 399.5}, "in_PBEsol": {"lattice_Å": {"a": 3.014, "c": 5.07}, "tensile_stress_GPa": {"a": -13.0, "c": 0.0}, "change_of_polarisation_as_the_wall_passes_by_Berry_phases_µC_per_cm2": 400.1}, "band_edges": {"about": "On the k-mesh, with the potentials lined up in the middles of the domains.", "r²SCAN+rVV10": {"gap_of_a_single_domain_eV": 2.447, "gap_of_the_cell_with_walls_eV": 2.567, "shifts_of_its_valence_and_conduction_edges_eV": [-0.03, 0.09]}, "HSE06": {"gap_of_a_single_domain_eV": 2.993, "gap_of_the_cell_with_walls_eV": 3.111, "shifts_of_its_valence_and_conduction_edges_eV": [-0.03, 0.09]}}, "structure_in_r²SCAN+rVV10": {"about": "The atoms within 5.5 Å of the plane where the domains were joined, in Å.", "cell": [[5.062, 0.0, 0.0], [0.0, 10.856, 0.0], [0.0, 6.259, 25.363]], "atoms": ["Si 2.072 4.923 -5.197", "C 0.183 4.922 -5.197", "Si -0.458 0.328 -4.952", "C 2.714 0.329 -4.952", "Si 2.071 2.001 -4.476", "C 0.183 2.001 -4.474", "Si -0.457 8.262 -4.228", "C 2.715 8.261 -4.230", "Si 2.070 -0.926 -3.752", "C 0.182 -0.925 -3.747", "Si -0.459 5.339 -3.509", "C 2.714 5.337 -3.509", "Si 2.071 7.006 -3.027", "C 0.182 7.008 -3.022", "Si -0.461 2.416 -2.784", "C 2.722 2.423 -2.788", "Si 2.068 4.084 -2.303", "C 0.190 4.080 -2.305", "Si -0.463 -0.505 -2.054", "C 2.728 -0.507 -2.063", "Si 2.073 1.154 -1.626", "C 0.180 1.154 -1.622", "Si -0.464 7.432 -1.330", "C 2.728 7.427 -1.337", "Si 2.074 9.086 -0.897", "C 0.182 9.089 -0.893", "Si -0.461 4.541 -0.644", "C 2.718 4.529 -0.646", "Si 2.071 6.161 -0.169", "C 0.188 6.173 -0.166", "Si 0.301 1.593 0.169", "C 2.185 1.582 0.166", "Si 2.833 3.214 0.644", "C -0.346 3.226 0.646", "Si 0.298 9.525 0.898", "C 2.190 9.522 0.894", "Si 2.836 0.322 1.330", "C -0.356 0.328 1.337", "Si 0.300 6.601 1.626", "C 2.192 6.600 1.621", "Si 2.836 8.259 2.054", "C -0.356 8.262 2.063", "Si 0.304 3.671 2.303", "C 2.182 3.674 2.305", "Si 2.834 5.338 2.784", "C -0.350 5.332 2.787", "Si 0.301 0.748 3.027", "C 2.190 0.746 3.023", "Si 2.831 2.415 3.508", "C -0.342 2.417 3.509", "Si 0.302 8.680 3.753", "C 2.190 8.679 3.748", "Si 2.830 10.349 4.229", "C -0.342 10.350 4.230", "Si 0.301 5.754 4.475", "C 2.190 5.754 4.474", "Si 2.830 7.426 4.953", "C -0.342 7.425 4.954", "Si 0.300 2.832 5.196", "C 2.189 2.833 5.196"]}, "run_times": ["r²SCAN+rVV10 relaxation of the unit cell in our DFT code, with starts or steps proposed by the learned potential PET-MAD, and its Berry phases, 2 runs (4 atoms): 21 to 36 s each on 8 vCPUs (AMD EPYC).", "r²SCAN+rVV10 relaxations and elastic bands of a clean wall in our DFT code, with starts or steps proposed by the learned potential PET-MAD (140 atoms): 910 s on 16 vCPUs (AMD EPYC).", "r²SCAN+rVV10 single points in our DFT code, with a search for lower electronic states (140 atoms): 76 s on 16 vCPUs (AMD EPYC).", "LDA relaxation of the unit cell in our DFT code, with starts or steps proposed by the learned potential PET-MAD, and its Berry phases, 2 runs (4 atoms): 16 to 31 s each on 8 vCPUs (AMD EPYC).", "LDA single points in our DFT code, with a search for lower electronic states (140 atoms): 32 s on 16 vCPUs (AMD EPYC).", "HSE06 relaxation of the unit cell in our DFT code, with starts or steps proposed by the learned potential PET-MAD, 2 runs (4 atoms): 16 to 27 s each on 8 vCPUs (AMD EPYC).", "HSE06 single points in our DFT code, with a search for lower electronic states (140 atoms): 25 s on one H200.", "r²SCAN relaxation of the unit cell in our DFT code, with starts or steps proposed by the learned potential PET-MAD, and its Berry phases, 2 runs (4 atoms): 21 to 35 s each on 8 vCPUs (AMD EPYC).", "r²SCAN relaxations and elastic bands of a clean wall in our DFT code, with starts or steps proposed by the learned potential PET-MAD (140 atoms): 923 s on 16 vCPUs (AMD EPYC).", "r²SCAN single points in our DFT code, with a search for lower electronic states (140 atoms): 40 s on 16 vCPUs (AMD EPYC).", "PBEsol relaxation of the unit cell in our DFT code, with starts or steps proposed by the learned potential PET-MAD, and its Berry phases, 2 runs (4 atoms): 19 to 29 s each on 8 vCPUs (AMD EPYC).", "PBEsol relaxations and elastic bands of a clean wall in our DFT code, with starts or steps proposed by the learned potential PET-MAD (140 atoms): 698 s on 16 vCPUs (AMD EPYC).", "PBEsol single points in our DFT code, with a search for lower electronic states (140 atoms): 27 s on 16 vCPUs (AMD EPYC)."]}